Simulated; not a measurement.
{"fragment": "OOH", "formula": "HO2", "covered_by": "(EtCp)*, 3 in the cell, or 1.9 a nm²", "abbreviations": {"EtCp": "ethylcyclopentadienyl, C7H9"}, "face": "Rh(111)", "about": "Part of a network of reactions for the thermal atomic layer deposition of Rh on itself. The slab was cut from the crystal at rev-vdW-DF2's lattice (a = 3.811 Å), and is 6.6 Å thick, with its lowest 50% of atoms held. In rev-vdW-DF2's tests of this slab with Cl, CO and an adatom, a finer k-mesh than the energies' moved an energy of adsorption by up to 0.01 eV (0.6%), a wider cell (where the site was the same) by 0.04 eV (2.1%), and more held layers by 0.06 eV (3.0%), where the percentages are of those energies' mean size. The clean slab has no moment in rev-vdW-DF2, but r²SCAN+rVV10 has a magnetic state that is 3 meV an atom lower, which isn't used.", "method": "Plane-wave PAW DFT in our DFT code. rev-vdW-DF2 made the structures and vibrations, from starts that learned potentials proposed, and r²SCAN+rVV10, optB88-vdW and RPBE are single points on those structures. optB88-vdW is close kin to rev-vdW-DF2, so their agreement shows little. RPBE has no dispersion, so it binds large fragments too weakly, to the slab and to each other. A star marks what is adsorbed. Energies are electronic, with no zero-point energy unless they say so. PET-MAD ran with D3 dispersion. The slab is Rh100, with its lowest 50 atoms held, in a cell of 1.57 nm² by 25 Å, with a dipole correction. Its k-mesh is 2×2 shifted for structures and 3×3 for energies, which are extrapolated from a Gaussian smearing of 0.2 eV. Each energy had a search for lower electronic states. rev-vdW-DF2's also tested for a magnet, and the other methods have spin only where it found one. In a bond or a structure the slab's atoms are marked (s) and the layer's (l), and z is from the slab's highest atom under the layer alone. Atoms count as bonded within 1.22 times the sum of their covalent radii plus 0.1 Å, and hollows of different stacking aren't told apart. The layer's copies are spectators, and whatever the equation names is added to them. Every structure has that same count, which stay whole on the slab but are arranged anew, and its energy is taken against the layer alone, as its own search arranged it, which needn't be the lowest way. What is added can squeeze the spectators into the rest of a small cell, which can cost more than on a wide face at this coverage. Only a metal atom that is added, bare or in a complex, may bond to spectators, and not if one of its ligands is their like. Any other bond to one counts as another species, and so as another step. Whether such a layer would form, or last at a process's temperature, isn't tested here.", "the_layer_alone_in_rev-vdW-DF2": {"copies_by_their_bonds": {"C to 1 Rh (×5)": 3}}, "known_errors": ["Against 9 binding energies of H, O and small molecules on Ru, Rh and Ir, derived from measurements, the mean absolute error was 0.33 eV (29% of the mean size) in rev-vdW-DF2, 0.49 (43%) in r²SCAN+rVV10, 0.33 (29%) in optB88-vdW and 0.29 (25%) in RPBE. In rev-vdW-DF2, all of them were too strong. RPBE's error is mostly that of NH₃ and two alkanes, which it binds too weakly or not at all. In rev-vdW-DF2, 7 differences between them of over 0.2 eV (0.61 on average) were 25% off, and 100% had the right sign. So rev-vdW-DF2 missed our pass mark (0.2 eV and 25%, with differences under 50% off and 85% right in sign). Trends between faces are barely tested. No measured case had a halogen, a precursor or a large ligand, or was on Mo or a compound.", "That check is of clean faces. Among spectators only two values were checked, water's binding among O on Ru and CO's barrier to burning among O on Rh (with 0.44 of a layer, against the measured 0.5), and the mean absolute error was 0.18 eV (20% of the mean size) in rev-vdW-DF2, 0.33 (37%) in r²SCAN+rVV10, 0.18 (21%) in optB88-vdW and 0.27 (30%) in RPBE. These are too few for a pass.", "A lower arrangement may exist. A fragment that is no step's reactant has seldom had such a start.", "Of 161 random states and tops on covered faces, a search twice as long from another seed found one lower by over 0.1 eV for 29 (18%), by 1.12 eV at most, and only a higher one for 25. It found one for 1 of the 2 that had none.", "In 14 random cases with no spin in the narrower cells, VASP's r²SCAN+rVV10 gave the saddles' heights over their two ends within 0.008 eV of this program's on average (1.0% of their mean size), and 0.04 eV at worst."], "search": "The learned potential PET-MAD relaxed 73 starts, and then 32 changes to the lowest. Some were set aside, as it broke up (35 starts); it bonded to a spectator (5 starts); a spectator broke up (3 starts). Another learned potential relaxed the lowest again. DFT relaxed 4 of the proposed structures.", "outcome": "No minimum was found in which it and the layer both stay whole, with no bond between them that would count as another species. In rev-vdW-DF2 the lowest of the starts that broke gave OH* + O*.", "run_times": ["a search for a fragment's layers with the learned potential PET-MAD (196 atoms): 5,414 s on 16 vCPUs (AMD EPYC).", "anneals by molecular dynamics, and relaxations with a learned potential, and not DFT (148 atoms): 151 s on one shared H100.", "relaxations with a learned potential, and not DFT, 2 runs (148 to 151 atoms): 2 s each on one shared H100.", "rev-vdW-DF2 relaxation of a slab in our DFT code, 8 runs (148 to 151 atoms): 280 to 2,020 s each on 16 vCPUs (AMD EPYC, Intel Xeon).", "rev-vdW-DF2 single point on a slab in our DFT code, with a search for lower electronic states, 3 runs (148 atoms): 108 to 1,848 s each on 16 vCPUs (AMD EPYC, Intel Xeon).", "a search for a fragment's poses with the learned potential PET-MAD (103 atoms): 483 s on 16 vCPUs (Intel Xeon).", "a search for a fragment's poses among spectators with the learned potential PET-MAD (151 atoms): 1,400 s on 16 vCPUs (Intel Xeon).", "r²SCAN+rVV10 single point on a slab in our DFT code, with a search for lower electronic states (148 atoms): 562 s on 16 vCPUs (AMD EPYC).", "optB88-vdW single point on a slab in our DFT code, with a search for lower electronic states (148 atoms): 185 s on 16 vCPUs (AMD EPYC).", "RPBE single point on a slab in our DFT code, with a search for lower electronic states (148 atoms): 149 s on 16 vCPUs (AMD EPYC)."]}